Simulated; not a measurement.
{"formula": "C7H20Cl3CoN4O5", "space_group": "Pc", "property": "band gap", "method": {"name": "HSE06, without phonons or spin–orbit coupling, but for the values that name the coupling", "program": "dft", "known_error": "In our tests on crystals of molecules or rare-gas atoms, HSE06's gap was 2 to 4.6 eV narrower than our G₀W₀'s and 3.8 narrower than one measured band gap, though 0.3 above one edge of absorption."}, "notes": ["If this gap lies between the filled and the empty d levels of Co, HSE06 may overstate it, since in pyrite it sets such levels over 1 eV farther apart than GW does (Zhang and Jiang, 2021, Front. Chem. 9, 747972).", "Coordinates of k are in the reciprocal axes of the conventional cell."], "values": {"band_gap_eV": 4.48, "gap_type": "indirect, but nearly direct", "valence_top_at": "zone-boundary point k = (0.5, 0, 0)", "conduction_bottom_at": "zone-boundary point k = (0.5, 0.5, 0)", "least_direct_gap_eV": 4.49, "least_direct_gap_at": "zone-boundary point k = (0.5, 0.5, 0)", "band_gap_with_spin_orbit_eV": 4.47}, "structure": {"cell": {"a": 6.367, "b": 11.136, "c": 10.714, "beta": 113.43}, "sites": [["N", "2a", 0, 0.0987, 0], ["N", "2a", 0.1625, 0.2885, 0.9116], ["N", "2a", 0.3628, 0.1216, 0.2624], ["N", "2a", 0.5265, 0.3116, 0.1747], ["H", "2a", 0.0477, 0.0109, 0.0201], ["H", "2a", 0.0627, 0.4601, 0.9487], ["H", "2a", 0.1293, 0.4486, 0.8029], ["H", "2a", 0.2694, 0.254, 0.8701], ["H", "2a", 0.2623, 0.1432, 0.3135], ["H", "2a", 0.3544, 0.0307, 0.249], ["H", "2a", 0.389, 0.4816, 0.182], ["H", "2a", 0.4169, 0.4379, 0.4797], ["H", "2a", 0.5077, 0.3407, 0.3621], ["H", "2a", 0.6488, 0.1372, 0.4524], ["H", "2a", 0.644, 0.2769, 0.1414], ["H", "2a", 0.6732, 0.4828, 0.1942], ["H", "2a", 0.7207, 0.4091, 0.0001], ["H", "2a", 0.7132, 0.1099, 0.3078], ["H", "2a", 0.7289, 0.0887, 0.802], ["H", "2a", 0.792, 0.3242, 0.3728], ["H", "2a", 0.807, 0.3008, 0.8529], ["H", "2a", 0.8746, 0.1157, 0.0345], ["H", "2a", 0.8912, 0.2667, 0.7183], ["H", "2a", 1.0107, 0.0638, 0.8109], ["Co", "2a", 0.26, 0.2067, 0.0883], ["C", "2a", 0.1799, 0.4204, 0.9088], ["C", "2a", 0.4202, 0.4644, 0.9907], ["C", "2a", 0.5047, 0.4407, 0.142], ["C", "2a", 0.6017, 0.1584, 0.3452], ["C", "2a", 0.6167, 0.2911, 0.3236], ["C", "2a", 0.9073, 0.1172, 0.8504], ["C", "2a", 0.927, 0.2489, 0.8249], ["O", "2a", 0.1131, 0.1584, 0.4548], ["O", "2a", 0.1289, 0.3313, 0.5875], ["O", "2a", 0.2609, 0.1444, 0.6948], ["O", "2a", 0.4706, 0.2472, 0.5876], ["O", "2a", 0.5642, 0.4108, 0.9325], ["Cl", "2a", 0.0414, 0.3258, 0.1589], ["Cl", "2a", 0.2448, 0.2213, 0.5811], ["Cl", "2a", 0.4835, 0.0825, 0.0269]], "relaxed_in": "r²SCAN+rVV10", "starting_structure": "a measured one from the Crystallography Open Database"}, "ground_state": {"method": "r²SCAN+rVV10", "program": "dft", "energy_above_hull_meV_per_atom": 350, "band_gap_eV": 2.45, "magnetic_order": "none"}, "notes_on_the_results": {"notes": ["At their nearest, the two edges' k-points lie 0.28 Å⁻¹ apart.", "The gap with spin–orbit coupling is HSE06's, less the 0.01 eV that the coupling takes from the gap in r²SCAN on this structure."]}, "run_times": {"this_property": ["HSE06 single point with band energies (80 atoms, 12 k-points, bands at 6 k-points): 63 s on 32 vCPUs (Intel Xeon).", "r²SCAN single point, 2 runs (80 atoms): 19 s (12 k-points) and 53 s (60 k-points) on 16 vCPUs (Intel Xeon).", "r²SCAN single point with band energies, 3 runs (80 atoms, 12 k-points): from 42 s (bands at 20 k-points) to 62 s (bands at 31 k-points) on 16 vCPUs (Intel Xeon), summing to 2.7 min.", "r²SCAN+SOC single point with band energies (80 atoms, 12 k-points, with a search for the band edges over many further k-points): 7.2 min on 16 vCPUs (Intel Xeon).", "Together these used 3.5 vCPU-hours.", "Of these, the runs added for a study of the band edges with spin–orbit coupling (methods run: r²SCAN, r²SCAN+SOC) used 3.0 vCPU-hours.", "A calculation may also rest on runs that weren't added for it."]}}